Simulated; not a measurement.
{"formula": "BiHgTeI", "space_group": "P3m1", "property": "band gap", "method": {"name": "HSE06, without phonons or spin–orbit coupling, but for the values that name the coupling", "program": "dft", "known_error": "In our tests on 56 compounds of Tl, Pb or Bi, HSE06 without spin–orbit coupling missed the measured gap by 0.5 eV on average, and was usually too wide."}, "notes": ["The change that spin–orbit coupling makes to the gap is from HSE06 made self-consistent with it.", "The gap with the coupling is the one to compare with measurement.", "In our tests on 16 gaps under 4 eV, HSE06 with the coupling was 0.2 eV narrower than measured on average, and it can be 1 eV narrower in an ionic crystal.", "The remaining notes are on the crystal's structure and ground state.", "The ground state's two gaps alone don't show whether spin–orbit coupling has inverted the bands."], "caution": "Some of these results are doubtful; see the notes after them.", "structure": {"cell": {"a": 4.305, "c": 10.152}, "sites": [["Bi", "1a", 0, 0, 0], ["Hg", "1b", "1/3", "2/3", 0.437], ["Te", "1c", "2/3", "1/3", 0.1714], ["I", "1b", "1/3", "2/3", 0.7913]], "relaxed_in": "r²SCAN+rVV10", "starting_structure": "a calculated one from the Alexandria database"}, "values": {"band_gap_eV": 1.58, "gap_type": "direct", "valence_top_at": "Γ", "conduction_bottom_at": "Γ", "least_direct_gap_eV": 1.58, "band_gap_with_spin_orbit_eV": 0.42, "least_direct_gap_with_spin_orbit_eV": 0.42}, "ground_state": {"method": "r²SCAN+rVV10", "program": "dft", "energy_above_hull_meV_per_atom": 107, "band_gap_eV": 1.39, "band_gap_with_spin_orbit_eV": 0.36, "magnetic_order": "none"}, "notes_on_the_results": {"notes": ["In so narrow a gap the coupling may have inverted the bands, which this calculation doesn't check."]}, "run_times": {"this_property": ["HSE06 single point with band energies (4 atoms, 144 k-points, bands at 7 k-points): 52 s on 16 vCPUs (Intel Xeon).", "HSE06+SOC single point with band energies (4 atoms, 144 k-points, bands at 2 k-points): 8.8 min on 16 vCPUs (Intel Xeon).", "Together these used 2.6 vCPU-hours."]}}